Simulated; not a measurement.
{"formula": "BaIn2HfF8", "space_group": "P2/m", "property": "elastic stiffness", "method": {"name": "r²SCAN, from the stresses under small strains with the atoms relaxed, at 0 K", "program": "dft", "known_error": "In our tests of r²SCAN on semiconductors and insulators without moments, the bulk modulus was typically 6% from the measured one (167 crystals), and the shear modulus 4%, mostly too high (57)."}, "notes": ["The values leave out spin–orbit coupling.", "The remaining notes are on the crystal's structure and ground state.", "The gap of a halide in r²SCAN is typically 25 to 35% too narrow, by our tests."], "caution": "Some of these results are doubtful; see the notes after them.", "structure": {"cell": {"a": 4.45, "b": 7.873, "c": 6.467, "beta": 93.54}, "sites": [["Ba", "1a", 0, 0, 0], ["In", "2l", 0.5, 0.2502, 0.5], ["Hf", "1b", 0, 0.5, 0], ["F", "2m", 0.4951, 0, 0.2463], ["F", "2n", 0.3817, 0.5, 0.1772], ["F", "4o", 0.1079, 0.3032, 0.8159]], "relaxed_in": "r²SCAN", "starting_structure": "a calculated one from the Alexandria database"}, "values": {"bulk_modulus_GPa": null, "shear_modulus_GPa": null, "young_modulus_GPa": null, "poisson_ratio": null, "elastically_stable": null, "elastic_constants_GPa": null, "density_g_per_cm3": 5.12}, "ground_state": {"method": "r²SCAN", "program": "dft", "energy_above_hull_meV_per_atom": 140, "magnetic_order": "none"}, "notes_on_the_results": {"notes": ["A strain of about 1% moves atoms by up to 0.37 Å, and that cell ends about 5 meV per atom below the relaxed crystal. So the crystal is unstable, or only a small barrier keeps it from a lower structure, and there are no reliable elastic constants. Atoms of the site F1, counting that element's sites in the structure's order, move furthest, one of them roughly along [01−1], under the strain ε₅ = −1.5%, ε₆ = +1.5% (x along a and y in the plane of a and b).", "A linear fit to the stresses all the same gives, in GPa, C₁₁ = 32.0, C₁₂ = 20.1, C₁₃ = 20.8, C₂₂ = 70.8, C₂₃ = 21.6, C₃₃ = 56.3, C₄₄ = −24.2, C₅₅ = 10.4, C₆₆ = −46.1, C₁₅ = −2.1, C₂₅ = 0.2, C₃₅ = −4.3, C₄₆ = −48.3 (atoms relaxed under strains of about 1%, x along a and y in the plane of a and b). By those the crystal would be mechanically unstable, but such a fit can't show that it is. These numbers may be far off, and don't count as results.", "That fit includes the lower structure's stress, so its numbers aren't this crystal's."]}, "run_times": {"this_property": ["r²SCAN relaxation in a fixed cell for the elastic constants, 8 runs (12 atoms, 84 k-points): from 11 s (5 steps) to 29 s (9 steps) on 16 vCPUs (AMD EPYC), summing to 2.6 min."]}}